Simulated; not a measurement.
{"formula": "SnSe", "space_group": "Cmcm", "property": "point defect", "of": {"defect": "Ni on Sn's site"}, "method": {"name": "HSE06 supercell at one k-point, with the atoms held where r²SCAN+rVV10 left them after a search in PBEsol, and corrected for its size", "program": "VASP 6.6.1, with our DFT code for the band gap and the permittivities, and pydefect 0.10.1 for the correction", "known_error": "Twelve levels of V to Ni in five semiconductors, none an oxide or halide, lay 0.2 eV too near the valence band on average and up to 0.75."}, "notes": ["Where Ni has a partly filled d or f shell, its levels are less sure, since its structures and spins are r²SCAN's, and a hybrid too can misplace such a shell.", "An electron that might trap itself beside it wasn't sought. Places off the site weren't searched at a charge of 0, and so small an ion may lie lower at one. Only the nearest neighbours are listed, so longer bonds may be left out.", "The remaining notes are on the crystal's structure and ground state.", "A real form can lie above another if it is made at high pressure or temperature. DFT can also misrank two forms, as r²SCAN puts rutile above anatase, and hcp Co above bcc."], "caution": "Some of these results are doubtful; see the notes after them.", "values": {"host_band_gap_eV": 0.48, "stable_charges": [0], "transition_levels": []}, "structure": {"cell": {"a": 4.249, "b": 11.787, "c": 4.224}, "sites": [["Sn", "4c", 0, 0.1252, 0.25], ["Se", "4c", 0, 0.3547, 0.25]], "relaxed_in": "r²SCAN+rVV10", "starting_structure": "a calculated one from the Materials Project"}, "ground_state": {"method": "r²SCAN+rVV10", "program": "our DFT code", "energy_above_hull_meV_per_atom": 20, "magnetic_order": "none"}, "notes_on_the_results": {"notes": ["By its imaginary polar vibration the perfect crystal would distort at 0 K, and these numbers are for the undistorted form.", "Charges from +2 to −2 were calculated, in a supercell of 48 atoms whose images lie 11.8 Å apart. There, at one mean-value k-point, away from Γ, VASP relaxed 24 defect structures with PBEsol, and then, with r²SCAN+rVV10, the best at each charge that the defect held. A relaxation stops, often at its first step in the second functional, once it is predicted to gain under 4 meV more in the first or 8 meV in the second, and that gain is counted. One that runs out of steps may have up to 50 meV left. The size correction (after Kumagai and Oba) uses a static permittivity taken as 21 to over 200 by axis. In our DFT code's perturbation theory with r²SCAN a polar vibration is imaginary, at 68i cm⁻¹, so the crystal has no static permittivity of its own, and that vibration is taken as real and very soft.", "VASP then ran HSE06 on three of the defect's structures and on the perfect cell, with the atoms held. Those are the states that were stable in r²SCAN or might become so, and the hybrid hasn't tested any other charge. The valence-band top is the perfect cell's highest level, moved by r²SCAN's step from its k-point to the true top, and the gap of 0.5 eV is HSE06's by our DFT code. These values leave out spin–orbit coupling, which narrows the ground state's gap by 0.03 eV.", "The defect is neutral at every Fermi level, with no level found in the gap. No positive state was found to be stable in the gap. No negative state was found to be stable in the gap (though the crossing (0/−1) lies only 0.02 eV inside the conduction band).", "Counting from the valence-band top, the study from r²SCAN+rVV10's energies, in the same gap, has (0/−1) at 0.28 eV; (−1/−2) at 0.47 eV.", "At a charge of 0, with two unpaired electrons and 83% of the atoms' spin on one Ni, it has 5 Se at 2.37 to 3.11 Å, where Sn had 5 Se at 2.70 to 3.01 Å, and lies 0.7 Å off the site.", "The remaining notes are on the crystal's structure and ground state.", "The crystal lies 20 meV per atom above another structure of this formula, one from the Materials Project in space group Pnma.", "In r²SCAN+rVV10, a gap as narrow as this crystal's is often half the real one, or less."]}, "run_times": {"this_property": ["Our DFT code, r²SCAN single point, 2 runs (4 atoms): 4 s (120 k-points) and 7 s (420 k-points) on 4 vCPUs (AMD EPYC).", "Our DFT code, r²SCAN single point with band energies, 4 runs (4 atoms): from 5 s (192 k-points, bands at 4 k-points) to 12 s (216 k-points, bands at 203 k-points) on 4 vCPUs (AMD EPYC), summing to 30 s.", "Our DFT code, HSE06 single point with band energies (4 atoms, 189 k-points, bands at 10 k-points): 87 s on 16 vCPUs (AMD EPYC).", "Our DFT code, r²SCAN DFPT Γ-point phonons, permittivity and Born charges with their ground state (4 atoms, 420 k-points, 990-point k-mesh for the density and further k-points of its own for the field's response): 77 s on 16 vCPUs (AMD EPYC).", "pydefect, finite-size charge corrections, 24 runs: 2 to 4 s each on 4 vCPUs (AMD EPYC), summing to 69 s.", "Its runs, timed or not, include those on the perfect crystal, and the semilocal search for the defect's structures."]}}